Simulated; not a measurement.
{"material": "amorphous Ga₀.₇Y₀.₃O₁.₅ on GaN", "family": "amorphous insulators on GaN and silicon carbide", "design": {"channel": "GaN", "host": "Ga", "guest": "Y", "share": 0.3, "nitrogen": 0}, "what": "one periodic stack of amorphous Ga₀.₇Y₀.₃O₁.₅ and GaN(0001), with two interfaces", "formula": "Ga155Y15H18N120O84", "method": "Quenched from the melt with the learned potential PET-MAD, and partly relaxed in r²SCAN with the channel's inner planes held. The barriers use this stack's line-up, HSE06 edges for the channel, and dielectric-dependent PBE0 edges for the vibrating glass. The channel is two mirrored halves, whose backs are capped with hydrogen and face each other across a gap.", "check_against_measurements": {"summary": "Barriers for holes were compared with 18 photoemission values from three groups, mostly of simple oxides on GaN. A change of insulator within one group's values was 0.63 eV off, against 1.03 eV for predicting no change, but among the metal oxides alone it was hardly better than predicting no change. Barriers for electrons failed the same check (1.6 eV off, no better than no change), and oxynitrides, the interface's own dipole and the other properties are unchecked.", "properties": {"barrier for holes": {"bar": "missed, with an error in a change of 0.63 eV, where 0.5 was allowed and predicting no change gives 1.03", "least_change_taken_as_resolved": "0.65 eV"}}, "failed": {"barrier for electrons": "an error in a change of 1.63 eV, against a bar of 0.50 and 1.60 for predicting no change"}}, "known_limit": "Against 12 measured cases on GaN and SiC, ten of this method's conduction edges were within about 0.8 eV, as often high as low. MgO's was about 3 eV too low, and that of an oxide of Al and Ti 1.5 eV too high. So a change in the barrier for electrons between insulators was no better than predicting none.", "caveats": ["By our own rule, a cell is partly crystallised if its cations' strongest Bragg peak is over half a perfect crystal's. Glassy ones have 0.15 to 0.4 of it, and some lie between.", "The hybrid's gaps of these glasses can miss those of real films by about 2 eV either way. Silica's is 9.9 eV against a measured 8.9 (Afanas'ev and Stesmans, 2000), and MgO's barriers on GaN are 2.3 eV for holes and 0.1 for electrons, against a measured 1.2 and 2.8 (Supardan and colleagues, 2019)."], "against_photoemission": "This very pair wasn't compared. In the check's Ga₂O₃ on GaN, the insulator's conduction edge over the channel's valence edge is 0.38 eV below one group's measured value, and the barrier for holes is within 0.1 eV of one group's measured value. This design may miss by another amount.", "quench_ps": 13.8, "partly_crystallised": false, "strongest_bragg_peak_of_the_cations": 0.217, "barriers_ev": {"electrons": 1.138, "holes": 0.918}, "r2scan_gap_at_one_k_point_ev": 2.129, "largest_force_left_ev_angstrom": 0.051, "structure_from_learned_potential": {"lattice_angstrom": [[9.567, 5.524, 0.0], [-9.567, 5.524, 0.0], [0.0, 0.0, 46.755]], "sites_fractional": [["Ga", 0.0025, 0.4996, 0.6023], ["Ga", 0.1707, 0.8389, 0.5992], ["Ga", 0.0061, 0.0063, 0.5979], ["Ga", 0.1709, 0.3384, 0.5989], ["Ga", 0.3398, 0.6728, 0.5995], ["Ga", 0.3368, 0.1697, 0.6], ["Ga", 0.5005, 0.5008, 0.5995], ["Ga", 0.6734, 0.8376, 0.5985], ["Ga", 0.5023, 0.0026, 0.5979], ["Ga", 0.6701, 0.3362, 0.6017], ["Ga", 0.8402, 0.6741, 0.6011], ["Ga", 0.8366, 0.1706, 0.5987], ["N", 0.1687, 0.6681, 0.5877], ["N", 0.337, 0.0045, 0.5854], ["N", 0.1729, 0.1734, 0.5857], ["N", 0.3356, 0.5045, 0.5858], ["N", 0.5056, 0.837, 0.5856], ["N", 0.5048, 0.3356, 0.5867], ["N", 0.6702, 0.6677, 0.5869], ["N", 0.8381, 0.0048, 0.5854], ["N", 0.6698, 0.1712, 0.5862], ["N", 0.8372, 0.5042, 0.5881], ["N", 0.0031, 0.8375, 0.5858], ["N", 0.004, 0.3367, 0.5862], ["Ga", 0.1665, 0.6663, 0.5452], ["Ga", 0.3336, 0.0008, 0.5441], ["Ga", 0.1679, 0.1678, 0.5441], ["Ga", 0.3337, 0.5006, 0.5443], ["Ga", 0.5006, 0.8336, 0.5441], ["Ga", 0.5009, 0.3333, 0.5449], ["Ga", 0.6674, 0.6665, 0.5448], ["Ga", 0.8339, 0.0008, 0.544], ["Ga", 0.6671, 0.1679, 0.5444], ["Ga", 0.8339, 0.5005, 0.5456], ["Ga", 0.0, 0.8334, 0.5443], ["Ga", 0.0007, 0.3342, 0.5445], ["N", 0.0, 0.5, 0.5309], ["N", 0.1667, 0.8333, 0.5309], ["N", 0.0, 0.0, 0.5309], ["N", 0.1667, 0.3333, 0.5309], ["N", 0.3333, 0.6667, 0.5309], ["N", 0.3333, 0.1667, 0.5309], ["N", 0.5, 0.5, 0.5309], ["N", 0.6667, 0.8333, 0.5309], ["N", 0.5, 0.0, 0.5309], ["N", 0.6667, 0.3333, 0.5309], ["N", 0.8333, 0.6667, 0.5309], ["N", 0.8333, 0.1667, 0.5309], ["Ga", 0.0, 0.5, 0.489], ["Ga", 0.1667, 0.8333, 0.489], ["Ga", 0.0, 0.0, 0.489], ["Ga", 0.1667, 0.3333, 0.489], ["Ga", 0.3333, 0.6667, 0.489], ["Ga", 0.3333, 0.1667, 0.489], ["Ga", 0.5, 0.5, 0.489], ["Ga", 0.6667, 0.8333, 0.489], ["Ga", 0.5, 0.0, 0.489], ["Ga", 0.6667, 0.3333, 0.489], ["Ga", 0.8333, 0.6667, 0.489], ["Ga", 0.8333, 0.1667, 0.489], ["N", 0.1667, 0.6667, 0.4753], ["N", 0.3333, 1.0, 0.4753], ["N", 0.1667, 0.1667, 0.4753], ["N", 0.3333, 0.5, 0.4753], ["N", 0.5, 0.8333, 0.4753], ["N", 0.5, 0.3333, 0.4753], ["N", 0.6667, 0.6667, 0.4753], ["N", 0.8333, 1.0, 0.4753], ["N", 0.6667, 0.1667, 0.4753], ["N", 0.8333, 0.5, 0.4753], ["N", 0.0, 0.8333, 0.4753], ["N", 1.0, 0.3333, 0.4753], ["Ga", 0.1667, 0.6667, 0.4335], ["Ga", 0.3333, 1.0, 0.4335], ["Ga", 0.1667, 0.1667, 0.4335], ["Ga", 0.3333, 0.5, 0.4335], ["Ga", 0.5, 0.8333, 0.4335], ["Ga", 0.5, 0.3333, 0.4335], ["Ga", 0.6667, 0.6667, 0.4335], ["Ga", 0.8333, 1.0, 0.4335], ["Ga", 0.6667, 0.1667, 0.4335], ["Ga", 0.8333, 0.5, 0.4335], ["Ga", 0.0, 0.8333, 0.4335], ["Ga", 1.0, 0.3333, 0.4335], ["N", 0.0, 0.5, 0.4198], ["N", 0.1667, 0.8333, 0.4198], ["N", 0.0, 0.0, 0.4198], ["N", 0.1667, 0.3333, 0.4198], ["N", 0.3333, 0.6667, 0.4198], ["N", 0.3333, 0.1667, 0.4198], ["N", 0.5, 0.5, 0.4198], ["N", 0.6667, 0.8333, 0.4198], ["N", 0.5, 0.0, 0.4198], ["N", 0.6667, 0.3333, 0.4198], ["N", 0.8333, 0.6667, 0.4198], ["N", 0.8333, 0.1667, 0.4198], ["Ga", 0.0, 0.5, 0.3779], ["Ga", 0.1667, 0.8333, 0.3779], ["Ga", 0.0, 0.0, 0.3779], ["Ga", 0.1667, 0.3333, 0.3779], ["Ga", 0.3333, 0.6667, 0.3779], ["Ga", 0.3333, 0.1667, 0.3779], ["Ga", 0.5, 0.5, 0.3779], ["Ga", 0.6667, 0.8333, 0.3779], ["Ga", 0.5, 0.0, 0.3779], ["Ga", 0.6667, 0.3333, 0.3779], ["Ga", 0.8333, 0.6667, 0.3779], ["Ga", 0.8333, 0.1667, 0.3779], ["N", 0.1667, 0.6667, 0.3642], ["N", 0.3333, 1.0, 0.3642], ["N", 0.1667, 0.1667, 0.3642], ["N", 0.3333, 0.5, 0.3642], ["N", 0.5, 0.8333, 0.3642], ["N", 0.5, 0.3333, 0.3642], ["N", 0.6667, 0.6667, 0.3642], ["N", 0.8333, 1.0, 0.3642], ["N", 0.6667, 0.1667, 0.3642], ["N", 0.8333, 0.5, 0.3642], ["N", 0.0, 0.8333, 0.3642], ["N", 1.0, 0.3333, 0.3642], ["H", 0.3333, 1.0, 0.3424], ["H", 0.1667, 0.1667, 0.3424], ["H", 0.3333, 0.5, 0.3424], ["H", 0.5, 0.8333, 0.3424], ["H", 0.6667, 0.6667, 0.3424], ["H", 0.6667, 0.1667, 0.3424], ["H", 0.8333, 0.5, 0.3424], ["H", 0.0, 0.8333, 0.3424], ["H", 1.0, 0.3333, 0.3424], ["Ga", 0.9939, 0.4935, 0.002], ["Ga", 0.1636, 0.8243, 0.998], ["Ga", 0.9958, 0.9923, 0.9999], ["Ga", 0.161, 0.3243, 0.0011], ["Ga", 0.3303, 0.6605, 0.0009], ["Ga", 0.3298, 0.1602, 0.0014], ["Ga", 0.4972, 0.4924, 0.999], ["Ga", 0.6638, 0.8255, 0.0003], ["Ga", 0.4956, 0.9912, 0.9964], ["Ga", 0.6621, 0.328, 0.0013], ["Ga", 0.8295, 0.6626, 0.0019], ["Ga", 0.8269, 0.1616, 0.9978], ["N", 0.1624, 0.6607, 0.014], ["N", 0.3295, 0.9907, 0.0126], ["N", 0.1618, 0.1576, 0.0142], ["N", 0.3305, 0.4925, 0.0134], ["N", 0.4976, 0.8285, 0.0132], ["N", 0.4965, 0.3279, 0.0144], ["N", 0.6613, 0.6581, 0.0143], ["N", 0.8304, 0.9967, 0.0132], ["N", 0.6608, 0.1594, 0.0122], ["N", 0.8281, 0.4949, 0.0146], ["N", 0.9999, 0.8284, 0.0132], ["N", 0.9938, 0.3265, 0.0137], ["Ga", 0.1665, 0.6668, 0.0556], ["Ga", 0.3333, 0.9982, 0.0547], ["Ga", 0.166, 0.1653, 0.0557], ["Ga", 0.3335, 0.4992, 0.0553], ["Ga", 0.5, 0.8336, 0.055], ["Ga", 0.4997, 0.3333, 0.0558], ["Ga", 0.6654, 0.6655, 0.0558], ["Ga", 0.8331, 0.0002, 0.055], ["Ga", 0.6658, 0.1648, 0.0547], ["Ga", 0.8326, 0.4993, 0.0561], ["Ga", 0.001, 0.8334, 0.0553], ["Ga", 0.9988, 0.332, 0.0555], ["N", 0.0, 0.5, 0.0692], ["N", 0.1667, 0.8333, 0.0692], ["N", 0.0, 0.0, 0.0692], ["N", 0.1667, 0.3333, 0.0692], ["N", 0.3333, 0.6667, 0.0692], ["N", 0.3333, 0.1667, 0.0692], ["N", 0.5, 0.5, 0.0692], ["N", 0.6667, 0.8333, 0.0692], ["N", 0.5, 0.0, 0.0692], ["N", 0.6667, 0.3333, 0.0692], ["N", 0.8333, 0.6667, 0.0692], ["N", 0.8333, 0.1667, 0.0692], ["Ga", 0.0, 0.5, 0.1111], ["Ga", 0.1667, 0.8333, 0.1111], ["Ga", 0.0, 0.0, 0.1111], ["Ga", 0.1667, 0.3333, 0.1111], ["Ga", 0.3333, 0.6667, 0.1111], ["Ga", 0.3333, 0.1667, 0.1111], ["Ga", 0.5, 0.5, 0.1111], ["Ga", 0.6667, 0.8333, 0.1111], ["Ga", 0.5, 0.0, 0.1111], ["Ga", 0.6667, 0.3333, 0.1111], ["Ga", 0.8333, 0.6667, 0.1111], ["Ga", 0.8333, 0.1667, 0.1111], ["N", 0.1667, 0.6667, 0.1248], ["N", 0.3333, 1.0, 0.1248], ["N", 0.1667, 0.1667, 0.1248], ["N", 0.3333, 0.5, 0.1248], ["N", 0.5, 0.8333, 0.1248], ["N", 0.5, 0.3333, 0.1248], ["N", 0.6667, 0.6667, 0.1248], ["N", 0.8333, 1.0, 0.1248], ["N", 0.6667, 0.1667, 0.1248], ["N", 0.8333, 0.5, 0.1248], ["N", 0.0, 0.8333, 0.1248], ["N", 1.0, 0.3333, 0.1248], ["Ga", 0.1667, 0.6667, 0.1666], ["Ga", 0.3333, 1.0, 0.1666], ["Ga", 0.1667, 0.1667, 0.1666], ["Ga", 0.3333, 0.5, 0.1666], ["Ga", 0.5, 0.8333, 0.1666], ["Ga", 0.5, 0.3333, 0.1666], ["Ga", 0.6667, 0.6667, 0.1666], ["Ga", 0.8333, 1.0, 0.1666], ["Ga", 0.6667, 0.1667, 0.1666], ["Ga", 0.8333, 0.5, 0.1666], ["Ga", 0.0, 0.8333, 0.1666], ["Ga", 1.0, 0.3333, 0.1666], ["N", 0.0, 0.5, 0.1803], ["N", 0.1667, 0.8333, 0.1803], ["N", 0.0, 0.0, 0.1803], ["N", 0.1667, 0.3333, 0.1803], ["N", 0.3333, 0.6667, 0.1803], ["N", 0.3333, 0.1667, 0.1803], ["N", 0.5, 0.5, 0.1803], ["N", 0.6667, 0.8333, 0.1803], ["N", 0.5, 0.0, 0.1803], ["N", 0.6667, 0.3333, 0.1803], ["N", 0.8333, 0.6667, 0.1803], ["N", 0.8333, 0.1667, 0.1803], ["Ga", 0.0, 0.5, 0.2222], ["Ga", 0.1667, 0.8333, 0.2222], ["Ga", 0.0, 0.0, 0.2222], ["Ga", 0.1667, 0.3333, 0.2222], ["Ga", 0.3333, 0.6667, 0.2222], ["Ga", 0.3333, 0.1667, 0.2222], ["Ga", 0.5, 0.5, 0.2222], ["Ga", 0.6667, 0.8333, 0.2222], ["Ga", 0.5, 0.0, 0.2222], ["Ga", 0.6667, 0.3333, 0.2222], ["Ga", 0.8333, 0.6667, 0.2222], ["Ga", 0.8333, 0.1667, 0.2222], ["N", 0.1667, 0.6667, 0.2359], ["N", 0.3333, 1.0, 0.2359], ["N", 0.1667, 0.1667, 0.2359], ["N", 0.3333, 0.5, 0.2359], ["N", 0.5, 0.8333, 0.2359], ["N", 0.5, 0.3333, 0.2359], ["N", 0.6667, 0.6667, 0.2359], ["N", 0.8333, 1.0, 0.2359], ["N", 0.6667, 0.1667, 0.2359], ["N", 0.8333, 0.5, 0.2359], ["N", 0.0, 0.8333, 0.2359], ["N", 1.0, 0.3333, 0.2359], ["H", 0.3333, 1.0, 0.2577], ["H", 0.1667, 0.1667, 0.2577], ["H", 0.3333, 0.5, 0.2577], ["H", 0.5, 0.8333, 0.2577], ["H", 0.6667, 0.6667, 0.2577], ["H", 0.6667, 0.1667, 0.2577], ["H", 0.8333, 0.5, 0.2577], ["H", 0.0, 0.8333, 0.2577], ["H", 1.0, 0.3333, 0.2577], ["O", 0.3193, 0.3491, 0.8974], ["Y", 0.9836, 0.8382, 0.82], ["Y", 0.8491, 0.518, 0.6735], ["O", 0.9768, 0.9804, 0.9595], ["O", 0.1782, 0.3476, 0.6404], ["O", 0.1372, 0.8272, 0.7815], ["O", 0.8321, 0.6668, 0.9618], ["O", 0.9981, 0.2022, 0.9096], ["O", 0.3697, 0.8424, 0.6853], ["O", 0.3464, 0.1029, 0.7455], ["O", 0.9786, 0.5076, 0.9621], ["O", 0.8335, 0.173, 0.6386], ["Ga", 0.5182, 0.8449, 0.6608], ["O", 0.1982, 0.9714, 0.6845], ["Y", 0.4896, 0.3429, 0.6721], ["O", 0.3485, 0.1632, 0.9624], ["O", 0.2552, 0.6594, 0.7912], ["Ga", 0.5274, 0.2496, 0.7649], ["O", 0.1439, 0.2965, 0.9623], ["Y", 0.5451, 0.0064, 0.7206], ["Ga", 0.1623, 0.1761, 0.6572], ["O", 0.6995, 0.7013, 0.7354], ["O", 0.4743, 0.099, 0.7928], ["Y", 0.7128, 0.0147, 0.782], ["O", 0.5209, 0.1598, 0.8553], ["Y", 0.8261, 0.2485, 0.9098], ["O", 0.3086, 0.6415, 0.9619], ["Ga", 0.8075, 0.8361, 0.8812], ["Ga", 0.8191, 0.341, 0.7293], ["Ga", 0.0998, 0.5268, 0.8786], ["O", 0.173, 0.5, 0.686], ["Ga", 0.729, 0.5649, 0.7491], ["Ga", 0.8241, 0.5109, 0.9462], ["O", 0.1335, 0.2811, 0.7368], ["O", 0.5029, 0.1405, 0.6833], ["Ga", 0.1771, 0.9968, 0.7673], ["Y", 0.0193, 0.596, 0.7701], ["O", 0.9945, 0.1766, 0.6803], ["O", 0.3794, 0.5858, 0.7373], ["O", 0.5059, 0.8999, 0.8362], ["O", 0.5728, 0.7386, 0.6836], ["Ga", 0.7223, 0.7249, 0.6665], ["O", 0.4745, 0.4844, 0.6382], ["O", 0.8615, 0.701, 0.641], ["O", 0.9778, 0.3945, 0.7494], ["O", 0.3253, 0.1708, 0.6397], ["O", 0.9574, 0.9357, 0.8583], ["O", 0.0355, 0.4245, 0.8045], ["Ga", 0.1847, 0.2137, 0.8188], ["O", 0.7233, 0.9996, 0.7349], ["O", 0.7218, 0.8429, 0.8033], ["O", 0.7566, 0.1818, 0.8177], ["Ga", 0.2506, 0.5203, 0.8149], ["O", 0.1817, 0.8648, 0.8385], ["O", 0.9304, 0.127, 0.7729], ["Ga", 0.9356, 0.2919, 0.833], ["Ga", 0.1853, 0.8602, 0.8771], ["O", 0.4539, 0.6561, 0.9096], ["O", 0.1743, 0.9897, 0.8995], ["Y", 0.4339, 0.5446, 0.8711], ["O", 0.6945, 0.8542, 0.6381], ["O", 0.5603, 0.4434, 0.8595], ["O", 0.1808, 0.8698, 0.6375], ["Ga", 0.3447, 0.9909, 0.6609], ["O", 0.2641, 0.2316, 0.6908], ["Ga", 0.5833, 0.7875, 0.8294], ["O", 0.6548, 0.0515, 0.8958], ["Ga", 0.844, 0.0197, 0.6596], ["O", 0.6672, 0.8023, 0.9619], ["O", 0.4714, 0.8856, 0.7624], ["O", 0.4804, 0.4628, 0.9591], ["O", 0.9857, 0.4705, 0.6413], ["O", 0.4889, 0.9741, 0.9571], ["O", 0.834, 0.1644, 0.9578], ["Ga", 0.541, 0.6278, 0.716], ["O", 0.0741, 0.9847, 0.7355], ["O", 0.7871, 0.9154, 0.9141], ["Y", 0.3056, 0.4671, 0.9343], ["Ga", 0.5168, 0.0016, 0.8701], ["Y", 0.6558, 0.5517, 0.8198], ["Ga", 0.4446, 0.2689, 0.874], ["Ga", 0.3404, 0.7064, 0.7557], ["O", 0.189, 0.6865, 0.7347], ["O", 0.3744, 0.6825, 0.6391], ["O", 0.1256, 0.052, 0.799], ["O", 0.1421, 0.5201, 0.9162], ["O", 0.4551, 0.5972, 0.821], ["O", 0.6703, 0.0144, 0.6781], ["Y", 0.1143, 0.1401, 0.8809], ["Ga", 0.3418, 0.5189, 0.657], ["O", 0.6735, 0.5498, 0.6814], ["O", 0.8144, 0.4537, 0.9092], ["O", 0.1699, 0.8055, 0.9573], ["O", 0.2369, 0.5453, 0.854], ["O", 0.2887, 0.2058, 0.8487], ["Y", 0.3343, 0.8857, 0.8068], ["Ga", 0.1521, 0.6357, 0.9459], ["O", 0.8376, 0.6295, 0.7832], ["O", 0.6218, 0.3609, 0.7998], ["O", 0.8307, 0.7143, 0.9055], ["O", 0.8308, 0.3118, 0.6886], ["Ga", 0.4966, 0.3162, 0.9446], ["Ga", 0.6063, 0.2125, 0.8203], ["Ga", 0.246, 0.428, 0.7159], ["O", 0.4016, 0.4795, 0.6919], ["O", 0.0618, 0.6718, 0.8841], ["Ga", 0.8661, 0.5989, 0.8827], ["O", 0.668, 0.3515, 0.961], ["O", 0.6542, 0.2067, 0.7447], ["O", 0.5551, 0.4042, 0.7445], ["Ga", 0.9858, 0.1455, 0.9467], ["O", 0.6454, 0.7375, 0.861], ["O", 0.4802, 0.2244, 0.9107], ["Ga", 0.6696, 0.1709, 0.6612], ["Ga", 0.0, 0.3396, 0.6645], ["Y", 0.9364, 0.0674, 0.7268], ["O", 0.4962, 0.994, 0.6377], ["Y", 0.567, 0.862, 0.9282], ["Ga", 0.0326, 0.8451, 0.6641], ["O", 0.3604, 0.8945, 0.8926], ["O", 0.2293, 0.3627, 0.7943], ["O", 0.0135, 0.0311, 0.6373], ["O", 0.8493, 0.522, 0.7275], ["O", 0.8844, 0.8849, 0.6809], ["Ga", 0.8225, 0.8116, 0.9416], ["Ga", 0.1943, 0.6876, 0.6958], ["Ga", 0.0597, 0.3125, 0.7723], ["Y", 0.3265, 0.0015, 0.9325], ["O", 0.0439, 0.2124, 0.8409], ["Ga", 0.2359, 0.0896, 0.7145], ["O", 0.8483, 0.6357, 0.845], ["O", 0.6666, 0.3257, 0.642], ["O", 0.9307, 0.3693, 0.868], ["O", 0.0442, 0.6961, 0.6823]]}, "structure_after_r2scan": {"lattice_angstrom": [[9.567, 5.524, 0.0], [-9.567, 5.524, 0.0], [0.0, 0.0, 46.755]], "sites_fractional": [["Ga", 0.0026, 0.5003, 0.6025], ["Ga", 0.1712, 0.8401, 0.5996], ["Ga", 0.0064, 0.0074, 0.5983], ["Ga", 0.1714, 0.3395, 0.5991], ["Ga", 0.3405, 0.6738, 0.5998], ["Ga", 0.3372, 0.1709, 0.6004], ["Ga", 0.5012, 0.5014, 0.5998], ["Ga", 0.6738, 0.8385, 0.5988], ["Ga", 0.5027, 0.0034, 0.5983], ["Ga", 0.6703, 0.3369, 0.602], ["Ga", 0.8405, 0.6747, 0.6013], ["Ga", 0.8369, 0.1713, 0.599], ["N", 0.1694, 0.6693, 0.5879], ["N", 0.3377, 0.0057, 0.5856], ["N", 0.1733, 0.1744, 0.5858], ["N", 0.3363, 0.5055, 0.5859], ["N", 0.5061, 0.838, 0.5858], ["N", 0.5052, 0.3363, 0.5868], ["N", 0.6707, 0.6689, 0.587], ["N", 0.8384, 0.0056, 0.5855], ["N", 0.6702, 0.172, 0.5864], ["N", 0.8375, 0.5048, 0.5881], ["N", 0.0037, 0.8388, 0.586], ["N", 0.0043, 0.3374, 0.5863], ["Ga", 0.1665, 0.6664, 0.5454], ["Ga", 0.3337, 0.001, 0.5443], ["Ga", 0.1681, 0.168, 0.5443], ["Ga", 0.3337, 0.5007, 0.5444], ["Ga", 0.5007, 0.8337, 0.5442], ["Ga", 0.5009, 0.3334, 0.545], ["Ga", 0.6675, 0.6666, 0.5449], ["Ga", 0.834, 0.0009, 0.5441], ["Ga", 0.6671, 0.168, 0.5446], ["Ga", 0.8338, 0.5005, 0.5457], ["Ga", 0.0001, 0.8335, 0.5445], ["Ga", 0.0008, 0.3343, 0.5446], ["N", 0.0, 0.5, 0.5309], ["N", 0.1667, 0.8333, 0.5309], ["N", 0.0, 0.0, 0.5309], ["N", 0.1667, 0.3333, 0.5309], ["N", 0.3333, 0.6667, 0.5309], ["N", 0.3333, 0.1667, 0.5309], ["N", 0.5, 0.5, 0.5309], ["N", 0.6667, 0.8333, 0.5309], ["N", 0.5, 0.0, 0.5309], ["N", 0.6667, 0.3333, 0.5309], ["N", 0.8333, 0.6667, 0.5309], ["N", 0.8333, 0.1667, 0.5309], ["Ga", 0.0, 0.5, 0.489], ["Ga", 0.1667, 0.8333, 0.489], ["Ga", 0.0, 0.0, 0.489], ["Ga", 0.1667, 0.3333, 0.489], ["Ga", 0.3333, 0.6667, 0.489], ["Ga", 0.3333, 0.1667, 0.489], ["Ga", 0.5, 0.5, 0.489], ["Ga", 0.6667, 0.8333, 0.489], ["Ga", 0.5, 0.0, 0.489], ["Ga", 0.6667, 0.3333, 0.489], ["Ga", 0.8333, 0.6667, 0.489], ["Ga", 0.8333, 0.1667, 0.489], ["N", 0.1667, 0.6667, 0.4753], ["N", 0.3333, 1.0, 0.4753], ["N", 0.1667, 0.1667, 0.4753], ["N", 0.3333, 0.5, 0.4753], ["N", 0.5, 0.8333, 0.4753], ["N", 0.5, 0.3333, 0.4753], ["N", 0.6667, 0.6667, 0.4753], ["N", 0.8333, 1.0, 0.4753], ["N", 0.6667, 0.1667, 0.4753], ["N", 0.8333, 0.5, 0.4753], ["N", 0.0, 0.8333, 0.4753], ["N", 1.0, 0.3333, 0.4753], ["Ga", 0.1667, 0.6667, 0.4335], ["Ga", 0.3333, 1.0, 0.4335], ["Ga", 0.1667, 0.1667, 0.4335], ["Ga", 0.3333, 0.5, 0.4335], ["Ga", 0.5, 0.8333, 0.4335], ["Ga", 0.5, 0.3333, 0.4335], ["Ga", 0.6667, 0.6667, 0.4335], ["Ga", 0.8333, 1.0, 0.4335], ["Ga", 0.6667, 0.1667, 0.4335], ["Ga", 0.8333, 0.5, 0.4335], ["Ga", 0.0, 0.8333, 0.4335], ["Ga", 1.0, 0.3333, 0.4335], ["N", 0.0, 0.5, 0.4198], ["N", 0.1667, 0.8333, 0.4198], ["N", 0.0, 0.0, 0.4198], ["N", 0.1667, 0.3333, 0.4198], ["N", 0.3333, 0.6667, 0.4198], ["N", 0.3333, 0.1667, 0.4198], ["N", 0.5, 0.5, 0.4198], ["N", 0.6667, 0.8333, 0.4198], ["N", 0.5, 0.0, 0.4198], ["N", 0.6667, 0.3333, 0.4198], ["N", 0.8333, 0.6667, 0.4198], ["N", 0.8333, 0.1667, 0.4198], ["Ga", 0.0, 0.5, 0.3779], ["Ga", 0.1667, 0.8333, 0.3779], ["Ga", 0.0, 0.0, 0.3779], ["Ga", 0.1667, 0.3333, 0.3779], ["Ga", 0.3333, 0.6667, 0.3779], ["Ga", 0.3333, 0.1667, 0.3779], ["Ga", 0.5, 0.5, 0.3779], ["Ga", 0.6667, 0.8333, 0.3779], ["Ga", 0.5, 0.0, 0.3779], ["Ga", 0.6667, 0.3333, 0.3779], ["Ga", 0.8333, 0.6667, 0.3779], ["Ga", 0.8333, 0.1667, 0.3779], ["N", 0.1667, 0.6667, 0.3642], ["N", 0.3333, 1.0, 0.3642], ["N", 0.1667, 0.1667, 0.3642], ["N", 0.3333, 0.5, 0.3642], ["N", 0.5, 0.8333, 0.3642], ["N", 0.5, 0.3333, 0.3642], ["N", 0.6667, 0.6667, 0.3642], ["N", 0.8333, 1.0, 0.3642], ["N", 0.6667, 0.1667, 0.3642], ["N", 0.8333, 0.5, 0.3642], ["N", 0.0, 0.8333, 0.3642], ["N", 1.0, 0.3333, 0.3642], ["H", 0.3333, 1.0, 0.3424], ["H", 0.1667, 0.1667, 0.3424], ["H", 0.3333, 0.5, 0.3424], ["H", 0.5, 0.8333, 0.3424], ["H", 0.6667, 0.6667, 0.3424], ["H", 0.6667, 0.1667, 0.3424], ["H", 0.8333, 0.5, 0.3424], ["H", 0.0, 0.8333, 0.3424], ["H", 1.0, 0.3333, 0.3424], ["Ga", 0.9937, 0.4958, 0.0019], ["Ga", 0.1638, 0.827, 0.9983], ["Ga", 0.9964, 0.9953, 0.0002], ["Ga", 0.161, 0.3261, 0.001], ["Ga", 0.3284, 0.6613, 0.0014], ["Ga", 0.3302, 0.1624, 0.0015], ["Ga", 0.4957, 0.4942, 0.9992], ["Ga", 0.6636, 0.8278, 0.0001], ["Ga", 0.4954, 0.9926, 0.9963], ["Ga", 0.6617, 0.3302, 0.0011], ["Ga", 0.8294, 0.6649, 0.0019], ["Ga", 0.8274, 0.1639, 0.9976], ["N", 0.1613, 0.6629, 0.0143], ["N", 0.3302, 0.9928, 0.0127], ["N", 0.1626, 0.1599, 0.0144], ["N", 0.3299, 0.4938, 0.0138], ["N", 0.4971, 0.8296, 0.0131], ["N", 0.4968, 0.3303, 0.0145], ["N", 0.661, 0.6603, 0.0142], ["N", 0.8302, 0.9987, 0.0133], ["N", 0.6609, 0.1615, 0.0121], ["N", 0.8279, 0.4969, 0.0146], ["N", 0.9997, 0.8307, 0.0133], ["N", 0.9938, 0.329, 0.0136], ["Ga", 0.1661, 0.6669, 0.0557], ["Ga", 0.3334, 0.9984, 0.0547], ["Ga", 0.1662, 0.1656, 0.0557], ["Ga", 0.3333, 0.4991, 0.0554], ["Ga", 0.5, 0.8338, 0.0549], ["Ga", 0.4998, 0.3336, 0.0557], ["Ga", 0.6653, 0.6657, 0.0556], ["Ga", 0.833, 0.0004, 0.055], ["Ga", 0.6658, 0.1651, 0.0545], ["Ga", 0.8325, 0.4996, 0.056], ["Ga", 0.0011, 0.8337, 0.0553], ["Ga", 0.9988, 0.3322, 0.0553], ["N", 0.0, 0.5, 0.0692], ["N", 0.1667, 0.8333, 0.0692], ["N", 0.0, 0.0, 0.0692], ["N", 0.1667, 0.3333, 0.0692], ["N", 0.3333, 0.6667, 0.0692], ["N", 0.3333, 0.1667, 0.0692], ["N", 0.5, 0.5, 0.0692], ["N", 0.6667, 0.8333, 0.0692], ["N", 0.5, 0.0, 0.0692], ["N", 0.6667, 0.3333, 0.0692], ["N", 0.8333, 0.6667, 0.0692], ["N", 0.8333, 0.1667, 0.0692], ["Ga", 0.0, 0.5, 0.1111], ["Ga", 0.1667, 0.8333, 0.1111], ["Ga", 0.0, 0.0, 0.1111], ["Ga", 0.1667, 0.3333, 0.1111], ["Ga", 0.3333, 0.6667, 0.1111], ["Ga", 0.3333, 0.1667, 0.1111], ["Ga", 0.5, 0.5, 0.1111], ["Ga", 0.6667, 0.8333, 0.1111], ["Ga", 0.5, 0.0, 0.1111], ["Ga", 0.6667, 0.3333, 0.1111], ["Ga", 0.8333, 0.6667, 0.1111], ["Ga", 0.8333, 0.1667, 0.1111], ["N", 0.1667, 0.6667, 0.1248], ["N", 0.3333, 1.0, 0.1248], ["N", 0.1667, 0.1667, 0.1248], ["N", 0.3333, 0.5, 0.1248], ["N", 0.5, 0.8333, 0.1248], ["N", 0.5, 0.3333, 0.1248], ["N", 0.6667, 0.6667, 0.1248], ["N", 0.8333, 1.0, 0.1248], ["N", 0.6667, 0.1667, 0.1248], ["N", 0.8333, 0.5, 0.1248], ["N", 0.0, 0.8333, 0.1248], ["N", 1.0, 0.3333, 0.1248], ["Ga", 0.1667, 0.6667, 0.1666], ["Ga", 0.3333, 1.0, 0.1666], ["Ga", 0.1667, 0.1667, 0.1666], ["Ga", 0.3333, 0.5, 0.1666], ["Ga", 0.5, 0.8333, 0.1666], ["Ga", 0.5, 0.3333, 0.1666], ["Ga", 0.6667, 0.6667, 0.1666], ["Ga", 0.8333, 1.0, 0.1666], ["Ga", 0.6667, 0.1667, 0.1666], ["Ga", 0.8333, 0.5, 0.1666], ["Ga", 0.0, 0.8333, 0.1666], ["Ga", 1.0, 0.3333, 0.1666], ["N", 0.0, 0.5, 0.1803], ["N", 0.1667, 0.8333, 0.1803], ["N", 0.0, 0.0, 0.1803], ["N", 0.1667, 0.3333, 0.1803], ["N", 0.3333, 0.6667, 0.1803], ["N", 0.3333, 0.1667, 0.1803], ["N", 0.5, 0.5, 0.1803], ["N", 0.6667, 0.8333, 0.1803], ["N", 0.5, 0.0, 0.1803], ["N", 0.6667, 0.3333, 0.1803], ["N", 0.8333, 0.6667, 0.1803], ["N", 0.8333, 0.1667, 0.1803], ["Ga", 0.0, 0.5, 0.2222], ["Ga", 0.1667, 0.8333, 0.2222], ["Ga", 0.0, 0.0, 0.2222], ["Ga", 0.1667, 0.3333, 0.2222], ["Ga", 0.3333, 0.6667, 0.2222], ["Ga", 0.3333, 0.1667, 0.2222], ["Ga", 0.5, 0.5, 0.2222], ["Ga", 0.6667, 0.8333, 0.2222], ["Ga", 0.5, 0.0, 0.2222], ["Ga", 0.6667, 0.3333, 0.2222], ["Ga", 0.8333, 0.6667, 0.2222], ["Ga", 0.8333, 0.1667, 0.2222], ["N", 0.1667, 0.6667, 0.2359], ["N", 0.3333, 1.0, 0.2359], ["N", 0.1667, 0.1667, 0.2359], ["N", 0.3333, 0.5, 0.2359], ["N", 0.5, 0.8333, 0.2359], ["N", 0.5, 0.3333, 0.2359], ["N", 0.6667, 0.6667, 0.2359], ["N", 0.8333, 1.0, 0.2359], ["N", 0.6667, 0.1667, 0.2359], ["N", 0.8333, 0.5, 0.2359], ["N", 0.0, 0.8333, 0.2359], ["N", 1.0, 0.3333, 0.2359], ["H", 0.3333, 1.0, 0.2577], ["H", 0.1667, 0.1667, 0.2577], ["H", 0.3333, 0.5, 0.2577], ["H", 0.5, 0.8333, 0.2577], ["H", 0.6667, 0.6667, 0.2577], ["H", 0.6667, 0.1667, 0.2577], ["H", 0.8333, 0.5, 0.2577], ["H", 0.0, 0.8333, 0.2577], ["H", 1.0, 0.3333, 0.2577], ["O", 0.3247, 0.3613, 0.8969], ["Y", 0.9826, 0.8491, 0.82], ["Y", 0.8486, 0.5195, 0.6736], ["O", 0.9795, 0.985, 0.9601], ["O", 0.1798, 0.3512, 0.6406], ["O", 0.134, 0.8334, 0.7817], ["O", 0.8319, 0.672, 0.9619], ["O", 0.0087, 0.2202, 0.9098], ["O", 0.3708, 0.8438, 0.6853], ["O", 0.3446, 0.1088, 0.7459], ["O", 0.976, 0.5129, 0.9622], ["O", 0.8336, 0.1743, 0.6388], ["Ga", 0.5204, 0.8462, 0.6611], ["O", 0.1999, 0.9702, 0.6854], ["Y", 0.4889, 0.3429, 0.6726], ["O", 0.352, 0.1665, 0.9627], ["O", 0.2602, 0.6699, 0.7913], ["Ga", 0.5242, 0.2536, 0.7642], ["O", 0.1419, 0.2959, 0.9625], ["Y", 0.549, 0.0116, 0.721], ["Ga", 0.1635, 0.1802, 0.6572], ["O", 0.6973, 0.7045, 0.7363], ["O", 0.4778, 0.1043, 0.7926], ["Y", 0.714, 0.0258, 0.7826], ["O", 0.5266, 0.1765, 0.8556], ["Y", 0.8335, 0.2624, 0.9092], ["O", 0.2952, 0.6334, 0.9632], ["Ga", 0.8132, 0.8542, 0.8818], ["Ga", 0.8192, 0.3447, 0.7292], ["Ga", 0.1013, 0.5407, 0.878], ["O", 0.1704, 0.5028, 0.6864], ["Ga", 0.7289, 0.5675, 0.7483], ["Ga", 0.8221, 0.5163, 0.946], ["O", 0.1378, 0.29, 0.7378], ["O", 0.5038, 0.1418, 0.6836], ["Ga", 0.1755, 0.004, 0.7676], ["Y", 0.0193, 0.6027, 0.7699], ["O", 0.9951, 0.1801, 0.6807], ["O", 0.3804, 0.5904, 0.7374], ["O", 0.5087, 0.9153, 0.8357], ["O", 0.573, 0.7393, 0.684], ["Ga", 0.7226, 0.7261, 0.6666], ["O", 0.4769, 0.4862, 0.6385], ["O", 0.861, 0.7012, 0.6412], ["O", 0.9777, 0.4004, 0.7495], ["O", 0.3252, 0.1739, 0.64], ["O", 0.9626, 0.9477, 0.8586], ["O", 0.0392, 0.4371, 0.8045], ["Ga", 0.1867, 0.2242, 0.819], ["O", 0.7279, 0.0107, 0.7357], ["O", 0.7305, 0.8586, 0.8049], ["O", 0.7589, 0.1959, 0.8176], ["Ga", 0.2572, 0.5334, 0.8152], ["O", 0.1825, 0.8752, 0.8383], ["O", 0.9331, 0.1383, 0.7739], ["Ga", 0.9378, 0.3035, 0.8327], ["Ga", 0.1878, 0.8728, 0.8767], ["O", 0.4521, 0.6643, 0.9117], ["O", 0.1754, 0.9991, 0.9], ["Y", 0.4398, 0.5631, 0.8722], ["O", 0.6951, 0.856, 0.6384], ["O", 0.5658, 0.4614, 0.8599], ["O", 0.1816, 0.8734, 0.6378], ["Ga", 0.3457, 0.9895, 0.6618], ["O", 0.2632, 0.2319, 0.6908], ["Ga", 0.5895, 0.8041, 0.8303], ["O", 0.66, 0.0657, 0.8956], ["Ga", 0.8456, 0.022, 0.66], ["O", 0.6697, 0.8101, 0.9615], ["O", 0.4745, 0.8922, 0.7622], ["O", 0.4732, 0.4652, 0.9595], ["O", 0.9854, 0.4718, 0.6414], ["O", 0.4883, 0.9741, 0.9571], ["O", 0.8334, 0.1671, 0.9577], ["Ga", 0.5411, 0.6269, 0.7161], ["O", 0.0725, 0.9912, 0.7359], ["O", 0.8037, 0.9381, 0.9154], ["Y", 0.2976, 0.4692, 0.9341], ["Ga", 0.5214, 0.017, 0.8698], ["Y", 0.654, 0.5592, 0.8185], ["Ga", 0.448, 0.2857, 0.8741], ["Ga", 0.3431, 0.7132, 0.7555], ["O", 0.1906, 0.6921, 0.7347], ["O", 0.3763, 0.6838, 0.6393], ["O", 0.1283, 0.0623, 0.7995], ["O", 0.1389, 0.5288, 0.9157], ["O", 0.4631, 0.613, 0.8221], ["O", 0.6724, 0.0156, 0.6785], ["Y", 0.1186, 0.1516, 0.8809], ["Ga", 0.3442, 0.5204, 0.6568], ["O", 0.6729, 0.5515, 0.6821], ["O", 0.8146, 0.4642, 0.9089], ["O", 0.1722, 0.8125, 0.9577], ["O", 0.2411, 0.5589, 0.8542], ["O", 0.2923, 0.2169, 0.8486], ["Y", 0.3339, 0.8929, 0.8064], ["Ga", 0.1497, 0.6416, 0.9458], ["O", 0.834, 0.6286, 0.7828], ["O", 0.6092, 0.3652, 0.7994], ["O", 0.8271, 0.7239, 0.9055], ["O", 0.8306, 0.3135, 0.6886], ["Ga", 0.494, 0.3226, 0.9444], ["Ga", 0.6056, 0.2219, 0.8199], ["Ga", 0.2458, 0.4348, 0.7161], ["O", 0.3993, 0.4804, 0.692], ["O", 0.061, 0.6842, 0.8839], ["Ga", 0.8645, 0.6102, 0.8824], ["O", 0.6661, 0.3588, 0.9611], ["O", 0.6545, 0.2121, 0.745], ["O", 0.5549, 0.4073, 0.7427], ["Ga", 0.9831, 0.1461, 0.9458], ["O", 0.6422, 0.7686, 0.8648], ["O", 0.4784, 0.2326, 0.9106], ["Ga", 0.6701, 0.1714, 0.6612], ["Ga", 0.9999, 0.3422, 0.6649], ["Y", 0.9402, 0.08, 0.7279], ["O", 0.4979, 0.9953, 0.6381], ["Y", 0.5761, 0.8755, 0.9272], ["Ga", 0.0337, 0.8471, 0.6646], ["O", 0.3637, 0.9073, 0.8918], ["O", 0.2339, 0.3751, 0.795], ["O", 0.0139, 0.0356, 0.6375], ["O", 0.8497, 0.5258, 0.727], ["O", 0.8855, 0.8852, 0.6809], ["Ga", 0.8258, 0.8192, 0.9418], ["Ga", 0.1941, 0.69, 0.6958], ["Ga", 0.0631, 0.3236, 0.7728], ["Y", 0.3287, 0.0077, 0.9322], ["O", 0.0472, 0.2254, 0.8413], ["Ga", 0.2341, 0.0909, 0.7146], ["O", 0.8452, 0.6494, 0.8449], ["O", 0.666, 0.3262, 0.6423], ["O", 0.933, 0.3822, 0.8676], ["O", 0.043, 0.6973, 0.6826]]}, "definitions": "The barrier for holes is the channel's valence edge less the insulator's, and that for electrons is the insulator's conduction edge less the channel's. By our own rule, the glass's valence edge passes over one filled level for every 20 anions, which in oxides usually puts it 0.2 to 0.7 eV under the highest, and with nitrogen can put it further. Its conduction edge passes over up to as many empty levels that are spread over fewer than ten atoms.", "run_times": ["r²SCAN and HSE06 on the channel's crystal (4 atoms): 11 s on 16 vCPUs (Intel Xeon).", "melt, quench and vibrations of the glass with PET-MAD, 6 runs (115 atoms): 2,493 to 2,581 s each on 4 vCPUs (AMD EPYC).", "r²SCAN relaxation of the glass in the DFT code, 6 runs (115 atoms): 159 to 598 s each on 16 vCPUs (AMD EPYC, Intel Xeon).", "levels of the glass in the DFT code, once with HSE06 and twice with dielectric-dependent PBE0, 6 runs (115 atoms): 374 to 650 s each on 16 vCPUs (AMD EPYC).", "melt and quench of the insulator on the channel with PET-MAD, 10 runs (302 atoms): 751 to 1,780 s each on 16 vCPUs (AMD EPYC, Intel Xeon).", "r²SCAN relaxation of the stack in the DFT code, 10 runs (392 atoms): 358 to 1,134 s each on 16 vCPUs (AMD EPYC, Intel Xeon)."]}